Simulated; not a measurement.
{"formula": "AgZn2GaO4", "space_group": "I-42m", "property": "surface energy and band edges", "of": {"face": "(1 0 1)", "termination": "half a plane of Ag, with O at 0.65 Å beneath it as cut"}, "method": {"name": "r²SCAN on a slab, with HSE06 for the band edges that are marked so", "program": "dft", "known_error": "In our tests on ten faces, ionisation energies were on average 0.4 eV off in HSE06 and 0.8 in r²SCAN, and up to 1.1 and 1.7 too low (MgO), and seven faces' affinities 0.3 and 0.4 eV off on average, and up to 0.9 and 1.2; the surface energy is untested."}, "notes": ["The cut leaves half of one plane on each side, and a face that ends in a whole plane can have very different values.", "The cut breaks 8.4 Ag–O (2.31 Å) and 8.4 Zn–O (1.99 Å) bonds per nm², for the two new faces together.", "The slab is bare and stoichiometric. A learned potential (PET-OMat) chose its cut and starting positions, from which r²SCAN relaxed it, with its middle held. A reconstruction may have been missed.", "The remaining notes are on the crystal's structure and ground state.", "r²SCAN puts Cu's and Ag's filled d levels too high, so such a compound's gap is typically 0.8 to 1.5 eV too narrow, and can close."], "structure": {"cell": {"a": 4.84, "c": 8.588}, "sites": [["Ag", "2a", 0, 0, 0], ["Zn", "4d", 0, 0.5, 0.25], ["Ga", "2b", 0, 0, 0.5], ["O", "8i", 0.2091, 0.2091, 0.3637]], "relaxed_in": "r²SCAN", "starting_structure": "a calculated one from the Alexandria database", "slab": {"atoms": 80, "thickness_A": 21.1, "surface_cell": {"a": 4.84, "b": 9.86, "gamma": 90.0}}}, "values": {"surface_energy_J_per_m2": 0.93, "ionisation_energy_eV": 5.81, "electron_affinity_eV": 5.34, "ionisation_energy_hse06_eV": 6.57, "electron_affinity_hse06_eV": 4.92, "gap_at_face_eV": 0.48, "tensile_surface_stress_averaged_over_directions_N_per_m": 0.5, "outer_atoms_move_out_from_slab_middle_A": {"Ag": -0.34}}, "ground_state": {"method": "r²SCAN", "program": "dft", "energy_above_hull_meV_per_atom": 79, "magnetic_order": "none"}, "run_times": {"this_property": ["The learned potential PET-OMat, first guess at the structure, which DFT may not use (8 atoms): 7 s on 4 vCPUs (Intel Xeon).", "The learned potential PET-OMat, screening and relaxations of candidate slabs, 4 runs (at most 128 atoms): from 56 s (1 face) to 9.3 min (12 faces) on 16 vCPUs (AMD EPYC), summing to 13 min.", "r²SCAN relaxation in a fixed cell, 2 runs (cell with vacuum): 74 s (32 atoms, 25 k-points, 7 steps) and 89 s (48 atoms, 15 k-points, 5 steps) on 4 vCPUs.", "r²SCAN single point (48 atoms, 18 k-points, cell with vacuum): 4 s on one H100 GPU.", "r²SCAN single point, 3 runs: from 7 s (8 atoms, 360 k-points) to 30 s (8 atoms, 390 k-points) on 4 vCPUs, summing to 60 s.", "r²SCAN single point (32 atoms, 36 k-points, cell with vacuum): 14 s on 16 vCPUs (Intel Xeon 6975P-C).", "r²SCAN relaxation in a fixed cell, 4 runs (cell with vacuum): from 14 s (24 atoms, 25 k-points, 6 steps) to 76 s (80 atoms, 15 k-points, 6 steps) on 16 vCPUs (AMD EPYC), summing to 2.5 min.", "r²SCAN single point, 7 runs (cell with vacuum): from 16 s (48 atoms, 8 k-points) to 81 s (48 atoms, 80 k-points) on 16 vCPUs (AMD EPYC), summing to 4.8 min.", "r²SCAN single point, 5 runs: from 18 s (8 atoms, 288 k-points) to 2.2 min (8 atoms, 2,000 k-points) on 4 vCPUs (AMD EPYC), summing to 4.1 min.", "r²SCAN single point with band energies, 3 runs (cell with vacuum): from 39 s (40 atoms, 36 k-points, bands at 28 k-points) to 1.8 min (80 atoms, 18 k-points, bands at 18 k-points) on 16 vCPUs (AMD EPYC), summing to 3.4 min.", "r²SCAN single point with band energies (8 atoms, 6×6×6 k-mesh, bands at 1 k-point): 8 s on 4 vCPUs (AMD EPYC).", "HSE06 single point, 4 runs: from 19 s (8 atoms, 6×6×6 k-mesh) to 2.5 min (48 atoms, 8 k-points, cell with vacuum) on 16 vCPUs (AMD EPYC), summing to 4.2 min.", "Together these used 8.1 vCPU-hours and 4 s of an H100.", "These runs were for 4 cuts of its faces together."]}}